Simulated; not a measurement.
{"formula": "Hf4CN3", "space_group": "Pm-3m", "property": "phonon-limited electrical resistivity", "method": {"name": "Harmonic phonons and their coupling to the electrons by linear response in r²SCAN, without spin–orbit coupling, and then the Boltzmann equation, whose result our own script scales to the converged plasma energy", "program": "dft", "known_error": "In our tests it gave 0.35 to 1.6 times the measured resistivities of 37 compounds, and typically 0.85 times."}, "notes": ["The mesh of phonons stands for a supercell 16 Å wide. The electrons' smearing of 0.4 eV, with which the phonons were calculated, can hide a weak charge-density wave. For the sums over the Fermi surface, the phonons and their coupling were interpolated onto a much denser mesh.", "The wire is a square one along an edge of the cubic cell, whose walls scatter every electron diffusely. Wires in other directions may differ: in our two tests on cubic metals, they gave up to 7% more in NiAl, and about twice as much in ReO₃.", "In our tests on 20 superconductors, λ in r²SCAN was typically 1.5 times the value inferred from experiment."], "values": {"resistivity_300K_microohm_cm": 15, "resistivity_rise_300K_percent_per_K": 0.42, "resistivity_77K_microohm_cm": 1.8, "resistivity_of_8nm_wire_along_best_of_three_axes_300K_microohm_cm": 23, "current_weighted_mean_free_path_300K_nm": 6.3, "drude_lifetime_300K_fs": 5.9, "electronic_thermal_conductivity_by_wiedemann_franz_300K_W_per_m_K": 50, "plasma_energy_eV": 7.5, "root_mean_square_fermi_speed_1e6_m_per_s": 0.99, "states_of_both_spins_at_fermi_level_per_eV_per_atom": 0.26, "electron_phonon_coupling_lambda": 0.65, "transport_electron_phonon_coupling": 0.84, "phonon_energy_below_which_half_of_the_transport_coupling_lies_meV": 20, "phonon_energy_below_which_half_of_the_resistivity_at_77K_lies_meV": 14}, "structure": {"cell": {"a": 4.554}, "sites": [["Hf", "1a", 0, 0, 0], ["Hf", "3c", 0, 0.5, 0.5], ["C", "1b", 0.5, 0.5, 0.5], ["N", "3d", 0.5, 0, 0]], "relaxed_in": "r²SCAN", "starting_structure": "a calculated one from the Alexandria database"}, "ground_state": {"method": "r²SCAN", "program": "dft", "energy_above_hull_meV_per_atom": 13, "magnetic_order": "none"}, "notes_on_the_results": {"notes": ["In μΩ cm, the resistivity is 1207 times the transport coupling, λ_tr, over the square of the plasma energy in eV, times 0.85 for how fully 300 K excites the phonons, and times 0.96 for the rest: the current favours the states that scatter least, and the bands change within kT of the Fermi level. The rise with temperature and the value at 77 K are by Ziman's formula, which at 77 K lay 10 to 80% above the full Boltzmann equation in our tests.", "The mean free path isn't scaled to the converged plasma energy, and its convergence with the mesh for the Fermi surface wasn't checked. With an eighth of the points on the mesh for the Fermi surface, the resistivity comes out 1% lower, and the wire's differs by 1%. The full mesh's density of states is within 3% of the converged one. There were 2 runs, in which the phonons' mesh, the k-points and the Fermi surface's mesh stood for supercells of the following widths. At 14, 27 and 82 Å, the softest phonons depended much on their interpolation, and λ was 0.65. The run at 16, 32 and 95 Å gave this result."]}, "run_times": {"this_property": ["r²SCAN single point, 2 runs (8 atoms): 4 s (11×11×11 k-mesh) and 5 s (5×5×5 k-mesh) on 4 vCPUs (AMD EPYC).", "r²SCAN relaxation (8 atoms, 500 k-points, 2 steps): 7 s on 4 vCPUs (AMD EPYC).", "r²SCAN DFPT electron–phonon coupling with its ground state, Boltzmann resistivity and Eliashberg equations (8 atoms, 6×6×6 k-mesh, 3×3×3 q-mesh, 18×18×18 fine k- and q-mesh): 6.8 min on 16 vCPUs (AMD EPYC).", "r²SCAN DFPT electron–phonon coupling with its ground state, Boltzmann resistivity and Eliashberg equations (8 atoms, 256 k-points, 32-point q-mesh, 6,912-point fine k- and q-mesh): 5.7 min on 60 vCPUs (AMD EPYC).", "Together these used 7.5 vCPU-hours."]}}